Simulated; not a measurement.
{"formula": "ZnInGaO4", "space_group": "R3m", "property": "a dopant's or impurity's charge states, levels and formation energy", "of": {"defect": "Nb on Zn's site"}, "series": ["Guests on Zn's site in ZnInGaO4 (R3m)", "Nb on Zn's site in different crystals"], "results": {"r²SCAN": {"method": {"name": "r²SCAN supercell at one k-point, searched from several starting structures in PBEsol, corrected for its size, and set against HSE06's band edges, with the energies of the states that are stable or nearly so from a larger supercell of 175 atoms", "program": "VASP 6.6.1 for the supercells and the alignment of the band edges, and our DFT code for the host's permittivities, gap in HSE06 and competing phases, with our own scripts for the search, the relaxations and the size correction", "known_error": "As it's run here, against 33 measured levels of 4d and 5d metals on a site (21 in Si or Ge), this method was 0.18 eV off on average, or 14% of the gap (35% at worst), and mostly too high, where guessing mid-gap is 26% off. Any that it didn't find in the gap (5) count as at its edge. That passed our mark. The tests of the method as it's run here weren't blind: the calculation, and our rules for which values count, were refined after results on those cases had been seen, though nothing was fitted to them. Formation energies were checked only for 8 interstitial 3d metals in Si, and were 0.43 eV (16%) from measured ones on average, and mostly too low.", "formation_energies": "They are VASP's, all lowered by 0.11 eV, which is our DFT code's difference from it on single points at a charge of +3, each with its own elements. That is because VASP's PAW files here are lighter."}, "values": {"host_band_gap_in_HSE06_eV": 3.03, "stable_charges": [3, 2, 1], "further_charges_may_be_stable": true, "transition_levels": [{"charges": "+3/+2", "rests_on": "the carrier's orbital in the distorted cell without it, which avoids self-interaction", "above_valence_band_eV": 2.59, "below_conduction_band_eV": 0.43, "kind": "electron localised at the defect"}, {"charges": "+2/+1", "above_valence_band_eV": null, "below_conduction_band_eV": null}], "formation_energy_with_fermi_level_at_valence_band_top_eV": {"+3": -7.26, "+2": -4.67, "+1": null}, "formation_energy_with_fermi_level_in_mid_gap_eV": -2.72, "growth_for_these_energies": {"favours_the_defect": "most", "chemical_potentials_from_elements_at_0_K_eV": {"Nb": -2.75, "Zn": -0.21}, "in_equilibrium_with": ["the phases into which the crystal would decompose, in its place", "solid InO from Alexandria", "solid ZnO from the Materials Project", "solid In₂O₃ from the Materials Project", "solid InNbO₄ from the Materials Project"]}, "unpaired_electrons": {"+3": 0, "+2": 1}, "capture_of_a_carrier": {"charge_before": 2, "captures": "hole", "zero_phonon_line_eV": 2.59, "relaxation_energy_eV": 1.0, "mean_phonon_energy_meV": 72, "huang_rhys_factor": 14.0, "classical_barrier_to_nonradiative_capture_eV": 0.63, "emission_peak_if_radiative_eV": 1.59, "emission_width_at_300_K_eV": 0.67}}, "bader_charges": {"method": "Bader's partition of r²SCAN's density in our DFT code, on VASP's structures and spins, in units of e. They are usually much smaller than formal charges.", "by_the_cell's_charge": {"+3": {"guest": 2.78, "atom_that_it_replaces": 1.32, "nearest_neighbours": [{"element": "O", "count": 4, "mean_charge": -1.22, "in_the_perfect_crystal": -1.31}]}}}, "second_code": {"method": "Our DFT code repeated the stable states in r²SCAN as single points on VASP's structures and spins, with its own PAW files and its own energies of the elements. It then searched each for a lower electronic state, with the spin free and the atoms held. The structures, the band edges, any change in a larger supercell and any hydrogen-like estimate are taken from the first calculation, so those aren't checked. For a localised carrier only the closed shell at its structure was repeated, since its energy is taken from that.", "levels_above_valence_band": {"(+3/+2)": {"VASP_eV": 2.59, "dft_eV": 2.63, "difference_as_percent_of_the_gap": 1.1}}, "formation_energy_from_the_elements_in_mid_gap": {"VASP_eV": -5.16, "dft_eV": -5.26, "difference_as_percent": -2.1}, "search_by_charge": {"+3": "It found no state more than 0.05 eV lower."}}}, "HSE06": {"method": {"name": "HSE06 supercell at one k-point, with the atoms relaxed from where r²SCAN left them after a search in PBEsol, and corrected for its size, with r²SCAN's changes of energy in a larger supercell of 175 atoms", "program": "Our DFT code, after the semilocal runs in VASP 6.6.1, with our own scripts for the search, the relaxations and the size correction", "known_error": "As it's run here, against 33 measured levels of 4d and 5d metals on a site (21 in Si or Ge), this method was 0.12 eV off on average, or 10% of the gap (32% at worst), and mostly too high, where guessing mid-gap is 26% off. Any that it didn't find in the gap (6) count as at its edge. That passed our mark. The tests of the method as it's run here weren't blind: the calculation, and our rules for which values count, were refined after results on those cases had been seen, though nothing was fitted to them."}, "values": {"host_band_gap_eV": 3.06, "stable_charges": null, "transition_levels": [{"charges": "+3/+2", "above_valence_band_eV": null, "below_conduction_band_eV": null}, {"charges": "+2/+1", "above_valence_band_eV": null, "below_conduction_band_eV": null}, {"charges": "+1/0", "above_valence_band_eV": null, "below_conduction_band_eV": null}]}}, "DD-RSH-CAM": {"method": {"name": "DD-RSH-CAM supercell at one k-point, with the atoms relaxed from where r²SCAN left them after a search in PBEsol, and corrected for its size, with r²SCAN's changes of energy in a larger supercell of 175 atoms", "program": "Our DFT code, after the semilocal runs in VASP 6.6.1, with our own scripts for the search, the relaxations and the size correction", "known_error": "As it's run here, against 31 measured levels of 4d and 5d metals on a site (21 in Si or Ge), this method was 0.17 eV off on average, or 13% of the gap (32% at worst), and mostly too high, where guessing mid-gap is 25% off. Any that it didn't find in the gap (6) count as at its edge. That passed our mark. It gave no value for 2 more. The tests of the method as it's run here weren't blind: the calculation, and our rules for which values count, were refined after results on those cases had been seen, though nothing was fitted to them."}, "values": {"host_band_gap_eV": 4.49, "stable_charges": null, "transition_levels": [{"charges": "+3/+2", "above_valence_band_eV": 4.04, "below_conduction_band_eV": 0.45}, {"charges": "+2/+1", "above_valence_band_eV": null, "below_conduction_band_eV": null}, {"charges": "+1/0", "above_valence_band_eV": null, "below_conduction_band_eV": null}], "capture_of_a_carrier": {"charge_before": 2, "captures": "hole", "zero_phonon_line_eV": 4.04, "relaxation_energy_eV": 1.32, "mean_phonon_energy_meV": 77, "huang_rhys_factor": 17.2, "classical_barrier_to_nonradiative_capture_eV": 1.4, "emission_peak_if_radiative_eV": 2.72, "emission_width_at_300_K_eV": 0.79}}}}, "agreement": "This defect has no settled list of stable charges in HSE06 or DD-RSH-CAM, so the functionals aren't compared on those, or on whether it has donor or acceptor levels. The one level that can be compared is (+3/+2): r²SCAN and DD-RSH-CAM put it 85% and 90% of the way up their gaps, and differ by 5% of the gap. Levels that aren't settled in r²SCAN, HSE06 and DD-RSH-CAM are left out of this comparison, and may differ more. These results aren't independent: the hybrids start from r²SCAN's structures and spins, or from each other's, and try no other charge, and r²SCAN takes HSE06's band edges.", "formation_energy_from_the_elements_in_mid_gap": {"about": "The guest comes from its element at 0 K, and any atom that it replaces returns to its own, so no compound limits their chemical potentials. The Fermi level is in the middle of HSE06's gap, and each method has its own lowest charge there. The elements have r²SCAN's structures and magnetic orders in each method, but for weak moments and moves worth under 0.05 eV, and any change that r²SCAN found in a larger supercell is added in each. Unless it's noted otherwise, the r²SCAN and rev-vdW-DF2 values are VASP's, shifted by our DFT code's difference from it on single points in r²SCAN. The HSE06 value comes from the same code and supercells as its levels, with no dispersion forces. The rev-vdW-DF2 value comes from single points in VASP on r²SCAN's structures and spins, at each charge within 0.5 eV of the lowest in r²SCAN. HSE06's and rev-vdW-DF2's formation energies haven't been checked against measurements. HSE06's value rests on elemental Nb, and a hybrid is poorly suited to a metal with partly filled d bands.", "r²SCAN": {"program": "VASP, shifted towards our DFT code", "charge": 3, "energy_eV": -5.26}, "HSE06": {"program": "our DFT code", "charge": 3, "energy_eV": -5.26, "by_charge_with_fermi_level_at_valence_band_top_eV": {"+3": -9.84}}, "rev-vdW-DF2": {"program": "VASP, shifted towards our DFT code", "charge": 3, "energy_eV": -5.07}, "agreement": {"on_the_sign": "they agree", "spread_eV": 0.19, "spread_as_percent_of_the_mean_size": 4}}, "explaining_quantities": {"about": "These are for the first supercell, and the charges that came out stable, except those whose energy is only an estimate. Each functional relaxes from the last one's structure, and stops once it's predicted to gain under 8 meV more (16 in r²SCAN, after its first step), so distances may be a few hundredths of an Å off its own minimum, or still the last one's. One k-point can split bonds that should be equal, by as much as 6% for a soft centre in a narrow gap, and so a splitting of that size doesn't show a real distortion. A guest's move off its site may be false too. Orbitals are Kohn–Sham ones at the supercell's one k-point, which misses the band edges, and count from that functional's own valence-band top with no correction for the cell's charge, so they aren't transition levels. The nearest atoms needn't all be bonded.", "host_band_edges_on_r²SCAN's_structure_with_the_mean_potentials_aligned": {"r²SCAN": {"valence_band_top_eV": 0.0, "conduction_band_bottom_eV": 1.76}, "HSE06": {"valence_band_top_eV": -0.96, "conduction_band_bottom_eV": 2.07}}, "host_static_permittivity_in_r²SCAN_principal_values": [9.4, 9.4, 13.0], "r²SCAN": {"moments_and_shares": "within VASP's atomic spheres", "nearest_atoms_of_the_replaced_atom_Å": {"O": [1.97, 1.99, 1.99, 1.99]}, "by_charge": {"+3": {"nearest_atoms_Å": {"O": [1.86, 1.87, 1.87, 1.88, 2.32]}, "guest_off_its_site_Å": 0.02, "largest_move_of_a_host_atom_Å": 0.18, "the_cell's_moment_μB": 0, "highest_filled_orbital": {"eV": -0.35, "percent_on_the_guest": 0}, "lowest_empty_orbital": {"eV": 2.56, "percent_on_the_guest": 1}}, "+2": {"nearest_atoms_Å": {"O": [1.9, 1.94, 1.97, 2.01, 2.27]}, "guest_off_its_site_Å": 0.11, "largest_move_of_a_host_atom_Å": 0.17, "percent_of_the_trapped_carrier_on_the_guest": 76}}}, "HSE06": {"moments_and_shares": "Hirshfeld's and Voronoi's, in our DFT code", "nearest_atoms_of_the_replaced_atom_Å": {"O": [1.98, 2.0, 2.0, 2.0]}, "by_charge": {"+3": {"is_settled": false, "nearest_atoms_Å": {"O": [1.86, 1.86, 1.86, 1.87]}, "guest_off_its_site_Å": 0.03, "largest_move_of_a_host_atom_Å": 0.18, "the_cell's_moment_μB": 0, "highest_filled_orbital": {"eV": -0.31, "percent_on_the_guest": 0}, "lowest_empty_orbital": {"eV": 3.88, "percent_on_the_guest": 1}}}}, "DD-RSH-CAM": {"moments_and_shares": "Hirshfeld's and Voronoi's, in our DFT code", "nearest_atoms_of_the_replaced_atom_Å": {"O": [1.99, 2.0, 2.0, 2.0]}, "by_charge": {"+3": {"is_settled": false, "nearest_atoms_Å": {"O": [1.85, 1.85, 1.85, 1.87]}, "guest_off_its_site_Å": 0.02, "largest_move_of_a_host_atom_Å": 0.19, "the_cell's_moment_μB": 0, "highest_filled_orbital": {"eV": -0.22, "percent_on_the_guest": 0}, "lowest_empty_orbital": {"eV": 5.35, "percent_on_the_guest": 1}}, "+2": {"is_settled": false, "nearest_atoms_Å": {"O": [1.88, 1.93, 1.96, 2.01, 2.24]}, "guest_off_its_site_Å": 0.13, "largest_move_of_a_host_atom_Å": 0.18, "the_cell's_moment_μB": 1, "moment_on_the_guest_μB": 0.79, "highest_filled_orbital": {"eV": 3.12, "percent_on_the_guest": 64}, "lowest_empty_orbital": {"eV": 5.4, "percent_on_the_guest": 1}}}}}, "structure": {"host": {"relaxed_in": "r²SCAN", "relaxed_by": "our DFT code", "cell": {"a": 3.311, "c": 25.765}, "sites": [["Zn", "3a", 0, 0, 0], ["In", "3a", 0, 0, 0.2157], ["Ga", "3a", 0, 0, 0.4317], ["O", "3a", 0, 0, 0.0977], ["O", "3a", 0, 0, 0.3553], ["O", "3a", 0, 0, 0.5074], ["O", "3a", 0, 0, 0.9235]], "starting_structure": "a calculated one from the Materials Project"}, "defect_in_r²SCAN": {"supercell_vectors_Å": [[-4.966, -8.601, 0.0], [4.966, -8.601, 0.0], [-1.655, -4.779, 8.588]], "the_16_nearest_atoms_from_the_guest_by_charge_Å": {"+3": [["O", -1.58, -0.89, 0.41], ["O", -0.01, 1.82, 0.42], ["O", 1.58, -0.91, 0.43], ["O", 0.0, 0.0, -1.88], ["O", 0.0, 0.0, 2.32], ["Ga", -1.68, -0.95, 2.63], ["Ga", -0.02, 1.93, 2.63], ["Ga", 1.67, -0.96, 2.68], ["Zn", 1.66, -2.95, -0.05], ["Zn", 3.39, 0.04, -0.05], ["Zn", -1.67, -2.96, 0.0], ["Zn", 1.73, 2.92, -0.01], ["Zn", -1.75, 2.94, -0.05], ["Zn", -3.42, 0.05, -0.05], ["In", -0.01, 1.96, -3.09], ["In", -1.7, -0.97, -3.09]], "+2": [["O", 1.65, -0.88, 0.36], ["O", -1.71, -0.83, 0.41], ["O", -0.07, 1.92, 0.45], ["O", -0.04, 0.04, -2.01], ["O", -0.02, 0.03, 2.27], ["Ga", -1.72, -0.9, 2.54], ["Ga", 1.65, -0.91, 2.59], ["Ga", -0.04, 1.99, 2.52], ["Zn", 1.64, -2.89, -0.12], ["Zn", -1.71, -2.86, -0.06], ["Zn", 3.37, 0.1, -0.13], ["Zn", 1.65, 2.96, -0.06], ["Zn", -1.75, 2.96, -0.11], ["Zn", -3.44, 0.11, -0.13], ["In", -1.72, -0.91, -3.14], ["In", -0.04, 1.99, -3.12]]}}}, "notes": {"on all the methods": ["Charges from +3 to +1 were calculated, in a supercell of 63 atoms whose images lie 9.9 Å apart. There, at one mean-value k-point, away from Γ, VASP relaxed 15 defect structures with PBEsol, and then, with r²SCAN, the best at each charge that the defect held. A relaxation stops, often at its first step in the second functional, once it is predicted to gain under 4 meV more in the first or 8 meV in the second (16 after its first step), and that gain is counted. One that runs out of steps may have up to 50 meV left. The size correction (after Kumagai and Oba) uses a static permittivity of 9.4 to 13.0 by axis. Of the structures in PBEsol, 4 began from random distortions, at a charge of +3. Where PBEsol left other forms near the best there, the lowest few were relaxed in r²SCAN too. That stage found no clearly lower state that is counted.", "Only the nearest neighbours are listed, so longer bonds may be left out.", "Every value leaves out spin–orbit coupling, which in r²SCAN narrows the host's gap by 0.02 eV (1%).", "The host was relaxed with its symmetry kept. On a coarser k-mesh that both codes took, VASP's gap with the supercell's PAW files differs from our DFT code's in HSE06 by −0.051 eV (−1.7%), and in DD-RSH-CAM by −0.065 eV (−1.5%). The conduction-band bottom is set by our DFT code's gap, so depths below it from VASP's cells would change by as much against VASP's own.", "DD-RSH-CAM's share of exact exchange comes from the electronic permittivity in r²SCAN, and wasn't made self-consistent. Fitted to the screening in the random-phase approximation on r²SCAN's bands, its inverse range is 1.45 Å⁻¹.", "The search can still miss a lower structure. In 91 settled defects of a random sample, twelve further random starting structures at each charge that they held lowered the least energy at some Fermi level by over 0.1 eV in 11, in r²SCAN's first supercell. The median of those falls was 0.4 eV (17% of the gap), and the largest 1.9 eV. Counting unstable charges too, 27 of 424 states fell by over 0.1 eV. This record's values include no such further random structures.", "To scale any error here, 0.1 eV is 3.3% of this crystal's gap in HSE06. The tests and other runs of ours that the methods' notes cite mostly used earlier builds of the programs."], "on r²SCAN": ["Aligned by the mean electrostatic potential, HSE06's valence-band top lies 0.96 eV below r²SCAN's, and its conduction-band bottom 0.32 eV above r²SCAN's, whose gap is 1.76 eV with the supercell's settings. Unless it is said below, a deep level stays put while those edges move, so its depth changes by that edge's shift.", "With r²SCAN, VASP also relaxed the states that are stable or nearly so in a larger supercell, of 175 atoms whose images lie 12.8 Å apart, and corrected them likewise. That changed their energies by −0.21 eV at +3 and −0.08 eV at +2 with the electron trapped. The results include those changes, while the structures are the first cell's. Any other charge takes the change of the nearest one that was repeated without a trapped carrier. Counting from the valence-band top, the first cell alone gave (+3/+2) at 2.47 eV; (+2/+1) not settled; (+1/0) not settled. A still larger cell might move (+3/+2) and the formation energy by up to as much again, either way.", "At the level (+3/+2) the electron is localised on a single Nb (one with 5 O neighbours). Its energy is taken from the orbital that it fills, in the distorted cell with that orbital empty, since r²SCAN would spread it out, and moves with the conduction-band bottom from r²SCAN to HSE06. The level (+2/+1) isn't given: a further electron may well be held like the one before it, but this method can't show how deeply. It isn't known whether the defect can turn negative.", "At a charge of +3, it has 4 O at 1.87 Å, where Zn had 4 O at 1.99 Å. At a charge of +2 the defect has the localised electron. 76% of its orbital is on one Nb. The Nb's 5 bonds to O, of 1.86 to 2.32 Å, change by between −0.05 and +0.12 Å.", "These energies put the crystal 22 meV per atom above its competing phases of other formulas, which is within the functional's error, so it is taken as level with them, which narrows the chemical potentials' range or fixes them.", "At a charge of +2 the defect can capture a hole from the valence-band top, which frees 2.59 eV. The atoms then move, by 2.1 amu^½ Å in mass-weighted distance, and give 1.00 eV to phonons, so the emission peaks at 1.59 eV. That relaxation includes its change of −0.03 eV from the first supercell to the larger one in r²SCAN, since that cell changed the two charges' energies unequally. Of the first supercell's 1.03 eV, 0.40 eV is the correction for the cell's size, mostly for the ions' polarisation beyond it. The motion and its forces are only those within the cell. By the forces that set off that motion, the phonons' mean energy is 72 meV, and so the Huang–Rhys factor is 14. That makes the band 0.63 eV wide at half its height in the cold, and 0.67 eV at 300 K. The two states' parabolas cross 0.63 eV up, which is the classical barrier to capture without light. Any error in HSE06's gap passes into these energies. Stiff modes rule the phonons' mean energy, so the Huang–Rhys factor is a lower bound. This isn't the light of a transition within Nb's own d or f shells, which wasn't calculated. The hole is taken from its band's edge, though by this method it first traps itself in this crystal, by perhaps 0.25 eV, which would lower the zero-phonon line by as much. In our tests of an earlier version of this method in GaN, emission peaks were 0.15 to 0.9 eV too low, or 4 to 26% of its gap.", "Where Nb has a partly filled d or f shell, its levels are less sure, since r²SCAN misplaces such a shell.", "Whether a charge more negative than +1 is stable isn't known, since that turns on an energy that this method can't give.", "These numbers aren't settled, and are only for information. With the Fermi level at the valence-band top, the formation energy came out at −1.75 eV or less at a charge of +1 and 1.25 eV or less at 0. A bound isn't a run's energy, but that of the next charge with a weakly bound carrier added.", "O₂ is taken as no richer than at 1000 K and 1 bar, and all else is at 0 K. With the Fermi level less than 2.42 eV above the valence-band top its energy is below zero, so it would form until it had pushed the Fermi level back.", "The size correction reaches 2.5 eV in the first supercell, so the energy at a charge of +3 is less sure. HSE06 often makes so wide a gap too narrow, by a few tenths of an eV or, in the widest, by over 2 eV, so levels may lie further from one edge or both than is given, and one just inside the true gap may be missed. The edges' error also passes into the formation energies of charged states, and of those with a shallow or localised carrier.", "The chemical potentials rest on energies at 0 K in r²SCAN, by our DFT code, of the elements, the host and any competing phases, each relaxed within its symmetry and searched for lower magnetic states in small cells. Those phases were picked from lists of known and predicted crystals by earlier calculations and learned potentials' estimates, so one may have been missed. Unmeasured cells that seem to be only the host with a little of the guest weren't counted.", "The potentials depend on a compound of which our lists have no measured structure. If it isn't really so stable, the defect would usually cost less."], "on HSE06": ["Our DFT code then relaxed the perfect cell and two of the defect's structures in HSE06, on the same lattice. The perfect cell's atoms moved by up to 0.01 Å, which gained 0.02 eV, and the defect's structures were given the same moves beforehand. The valence-band top and the gap of 3.06 eV are HSE06's by our DFT code for the crystal's own cell, whose atoms were relaxed likewise, but on a k-mesh and with its symmetry kept. That widened the gap by 0.03 eV.", "At each structure's end our DFT code searched for a lower electronic state, with the net spin free. The atoms were held in that search, so it can miss a state that is lower only once they have moved. For the states that count it found none more than 0.03 eV lower.", "With r²SCAN, VASP also relaxed the states that are stable or nearly so in a larger supercell, of 175 atoms whose images lie 12.8 Å apart, and corrected them likewise. That changed their energies by −0.21 eV at +3 and −0.08 eV at +2. HSE06 wasn't run in that cell, and its energies at those charges are given the same changes. A still larger cell might move a level by up to as much again, either way. Any other charge takes the change of the nearest one that was repeated without a trapped carrier. Where its own electron is spread and not trapped, that state takes the change of the one without it.", "As the Fermi level rises through the gap, the defect's charge seems to go from +3 to +2, then +1, then 0. (+3/+2) isn't settled: at a charge of +2, the study in r²SCAN, with self-interaction taken out, traps its electron, and the hybrid binds it less than that study does, and by under 0.6 eV if at all, starting from a structure from that study. (+2/+1) isn't settled: at a charge of +2, the study in r²SCAN, with self-interaction taken out, traps its electron, and the hybrid binds it less than that study does, and by under 0.6 eV if at all, starting from a structure from that study. (+1/0) isn't settled: at a charge of +1, a further electron may well be held like the one before it, but this method can't show by how much. It isn't known whether the defect can turn negative.", "Counting from the valence-band top, the study from r²SCAN's energies, in HSE06's gap of 3.03 eV on r²SCAN's structure, has (+3/+2) at 2.59 eV; (+2/+1) not settled; (+1/0) not settled. That study's energy at a charge of +2 isn't plain r²SCAN's, whose self-interaction tends to spread a carrier. The trapped electron's energy is taken from its orbital, as calculated in the same structure without that carrier. Not all of that study's levels are settled.", "At a charge of +3, it has 4 O at 1.86 Å, where Zn had 4 O at 1.99 Å.", "The defect's own relaxation in HSE06 gained 0.04 eV at +3. With self-interaction taken out, the study in r²SCAN traps an electron 0.43 eV from the conduction-band bottom, at a charge of +2. Methods can differ by half an eV or more on such a carrier, even on one structure.", "Where Nb has a partly filled d or f shell, its levels are less sure, since its starting structures and spins come from semilocal functionals, and a hybrid too can misplace such a shell.", "These further numbers aren't settled. A state at a charge of +2 isn't counted, since a carrier is bound less than in r²SCAN with its self-interaction taken out. If it is counted, then by HSE06's own states, at +3 and +2, (+3/+2) lies 0.00 eV below the conduction-band bottom.", "HSE06 often makes so wide a gap too narrow, by a few tenths of an eV or, in the widest, by over 2 eV, so levels may lie further from one edge or both than is given, and one just inside the true gap may be missed."], "on DD-RSH-CAM": ["Our DFT code then relaxed the perfect cell and two of the defect's structures in DD-RSH-CAM, on the same lattice. The perfect cell's atoms moved by up to 0.02 Å, which gained 0.06 eV, and the defect's structures were given the same moves beforehand. The valence-band top and the gap of 4.49 eV are DD-RSH-CAM's by our DFT code for the crystal's own cell, whose atoms were relaxed likewise, but on a k-mesh and with its symmetry kept. That widened the gap by 0.06 eV. DD-RSH-CAM's share of exact exchange falls from 100% at short range to 24% at long range, which is the inverse of the crystal's electronic permittivity, and is half way between at 0.3 Å.", "At each structure's end our DFT code searched for a lower electronic state, with the net spin free. The atoms were held in that search, so it can miss a state that is lower only once they have moved. For the states that count it found none more than 0.03 eV lower.", "With r²SCAN, VASP also relaxed the states that are stable or nearly so in a larger supercell, of 175 atoms whose images lie 12.8 Å apart, and corrected them likewise. That changed their energies by −0.21 eV at +3 and −0.08 eV at +2. DD-RSH-CAM wasn't run in that cell, and its energies at those charges are given the same changes. A still larger cell might move a level by up to as much again, either way. Any other charge takes the change of the nearest one that was repeated without a trapped carrier. Where its own electron is spread and not trapped, that state takes the change of the one without it.", "As the Fermi level rises through the gap, the defect's charge seems to go from +3 to +2, then +1, then 0. (+3/+2) lies 4.04 eV above the valence-band top and 0.45 eV below the conduction-band bottom. (+2/+1) isn't settled: at a charge of +1, a further electron may well be held like the one before it, but this method can't show by how much. (+1/0) isn't settled: at a charge of +1, a further electron may well be held like the one before it, but this method can't show by how much. It isn't known whether the defect can turn negative.", "Counting from the valence-band top, the study from r²SCAN's energies, in HSE06's gap of 3.0 eV, has (+3/+2) at 2.59 eV; (+2/+1) not settled; (+1/0) not settled. That puts (+3/+2) 0.43 eV below HSE06's conduction-band bottom. That study's energy at a charge of +2 isn't plain r²SCAN's, whose self-interaction tends to spread a carrier. The trapped electron's energy is taken from its orbital, as calculated in the same structure without that carrier. Not all of that study's levels are settled.", "At a charge of +3, it has 4 O at 1.85 Å, where Zn had 4 O at 2.00 Å. At a charge of +2, with one unpaired electron and 79% of the atoms' spin on one Nb, it has 5 O at 1.88 to 2.24 Å, where Zn had 4 O at 2.00 Å.", "The defect's own relaxation in DD-RSH-CAM gained 0.09 eV at +3 and 0.04 eV at +2. With self-interaction taken out, the study in r²SCAN traps an electron 0.43 eV from the conduction-band bottom, at a charge of +2. Methods can differ by half an eV or more on such a carrier, even on one structure.", "At a charge of +2 the defect can capture a hole from the valence-band top, which frees 4.04 eV. The atoms then move, by 2.2 amu^½ Å in mass-weighted distance, and give 1.32 eV to phonons, so the emission peaks at 2.72 eV. Of that relaxation, 0.42 eV is the correction for the cell's size, mostly for the ions' polarisation beyond it. The motion and its forces are only those within the cell. By the forces that set off that motion, the phonons' mean energy is 77 meV, and so the Huang–Rhys factor is 17. That makes the band 0.75 eV wide at half its height in the cold, and 0.79 eV at 300 K. The two states' parabolas cross 1.4 eV up, which is the classical barrier to capture without light. Any error in DD-RSH-CAM's gap passes into these energies. Stiff modes rule the phonons' mean energy, so the Huang–Rhys factor is a lower bound. This isn't the light of a transition within Nb's own d or f shells, which wasn't calculated. This hybrid's light, as it's calculated here, wasn't checked against measurement.", "Where Nb has a partly filled d or f shell, its levels are less sure, since its starting structures and spins come from semilocal functionals, and a hybrid too can misplace such a shell.", "In our tests on oxides of Zn, Cd or main-group metals, DD-RSH-CAM's gap was usually wider than the measured one, in nine of them by 0.7 eV on average. So this gap may be too wide, and levels may lie nearer one edge or both than is given."]}, "run_times": ["HSE06 single point, with a search for lower states, in our DFT code (63 atoms): 171 s on 8 vCPUs (AMD EPYC).", "HSE06 relaxation, with a search for lower states, in our DFT code (63 atoms): 124 s on 8 vCPUs (AMD EPYC).", "HSE06 band edges of the host in our DFT code (7 atoms): 11 s on 16 vCPUs (AMD EPYC).", "HSE06 relaxation of the host's own cell in our DFT code (7 atoms): 36 s on 8 vCPUs (AMD EPYC).", "HSE06 band edges of the host in our DFT code (7 atoms): 19 s on 8 vCPUs (AMD EPYC).", "HSE06 relaxation, with a search for lower states, in our DFT code, 2 runs (63 atoms): 14 to 26 s each on one H200.", "DD-RSH-CAM single point, with a search for lower states, in our DFT code (63 atoms): 296 s on 8 vCPUs (AMD EPYC).", "DD-RSH-CAM relaxation, with a search for lower states, in our DFT code (63 atoms): 214 s on 8 vCPUs (AMD EPYC).", "DD-RSH-CAM band edges of the host in our DFT code (7 atoms): 19 s on 16 vCPUs (AMD EPYC).", "DD-RSH-CAM relaxation of the host's own cell in our DFT code (7 atoms): 60 s on 8 vCPUs (AMD EPYC).", "DD-RSH-CAM band edges of the host in our DFT code (7 atoms): 63 s on 8 vCPUs (Intel Xeon).", "DD-RSH-CAM relaxation, with a search for lower states, in our DFT code (63 atoms): 30 s on one H200.", "DD-RSH-CAM relaxation, with a search for lower states, in our DFT code (63 atoms): 68 s on one H100.", "DD-RSH-CAM single point, with a search for lower states, in our DFT code (63 atoms): 20 s on one H200.", "HSE06 single point of a reference in our DFT code, 2 runs (1 to 2 atoms): 20 to 28 s each on 8 vCPUs (AMD EPYC).", "r²SCAN single point, with a search for lower states, in our DFT code, 3 runs (63 atoms): 28 to 33 s each on 8 vCPUs (AMD EPYC).", "r²SCAN single point of a reference in our DFT code, 2 runs (1 to 2 atoms): 5 to 6 s each on 8 vCPUs (AMD EPYC)."]}